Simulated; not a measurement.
{"formula": "LaAg", "space_group": "Pm-3m", "property": "the elastic constants, and the bulk, shear and Young's moduli", "method": {"name": "small strains, starting from the crystal as relaxed in vdW-DF3-opt2", "program": "VASP 6.6.1", "run_in": "vdW-DF3-opt2", "as_run": ["VASP strained the relaxed crystal, in vdW-DF3-opt2."], "in_general": "The cell is strained slightly along each independent direction, its atoms are relaxed, and the elastic constants are read from the stresses, in the ground state's own method and magnetic order. The moduli are Hill's means for a dense polycrystal at 0 K. They say how a perfect crystal gives at first, and nothing of when it yields or breaks. Our DFT code, VASP or ABINIT gives the forces and stresses, and our own scripts fit the constants to them. Outside our DFT code they also relax the atoms, and they correct VASP's stress for its cutoff."}, "notes": ["VASP strained the relaxed crystal, in vdW-DF3-opt2."], "structure": {"cell": {"a": 3.781}, "sites": [["La", "1a", 0, 0, 0], ["Ag", "1b", 0.5, 0.5, 0.5]], "relaxed_in": "vdW-DF3-opt2", "starting_structure": "a calculated one from the Materials Project"}, "values": {"bulk_modulus_in_GPa": 57, "shear_modulus_in_GPa": 15, "Young's_modulus_in_GPa": 42}, "notes_on_the_results": {"notes": ["Elastic constants in GPa (atoms relaxed under strains of about 2%): C₁₁ = 67.7, C₁₂ = 51.2, C₄₄ = 23.4.", "A polycrystal, by Hill's mean: bulk modulus 56.7 GPa, shear modulus 15.4 GPa, Young's modulus 42.4 GPa, Poisson's ratio 0.38."]}, "run_times": {"this_calculation": ["The learned potential PET-OMat, finite-difference Hessian to precondition DFT's relaxation, 2 runs (2 atoms): 1 s each on 4 vCPUs (Intel Xeon).", "VASP, vdW-DF3-opt2 relaxation in a fixed cell for the elastic constants, 2 runs (2 atoms, 22×22×22 k-mesh, 1 step): 3.7 to 5.2 min each on 16 vCPUs.", "Together these used 2.4 vCPU-hours."]}}